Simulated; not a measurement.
{"material": "amorphous Ta₀.₉La₀.₁O₁.₄₆N₀.₆₃ on GaN", "family": "amorphous insulators on GaN and silicon carbide", "design": {"channel": "GaN", "host": "Ta", "guest": "La", "share": 0.1, "nitrogen": 0.3}, "what": "one cell of amorphous Ta₀.₉La₀.₁O₁.₄₆N₀.₆₃", "formula": "La3Ta29N20O47", "method": "Quenched from the melt with the learned potential PET-MAD, which also gave the vibrations, and relaxed with its cell in r²SCAN (our DFT code). The gap with vibrations is from one snapshot, so its difference from the gap at rest is noisy. A gap is at Γ. It passes over one filled level for every 20 anions, and up to as many empty ones that are spread over fewer than ten atoms. The optical permittivity is from r²SCAN in VASP.", "check_against_measurements": {"summary": "Barriers for holes were compared with 18 photoemission values from three groups, mostly of simple oxides on GaN. A change of insulator within one group's values was 0.63 eV off, against 1.03 eV for predicting no change, but among the metal oxides alone it was hardly better than predicting no change. Barriers for electrons failed the same check (1.6 eV off, no better than no change), and oxynitrides, the interface's own dipole and the other properties are unchecked.", "properties": {"barrier for holes": {"bar": "missed, with an error in a change of 0.63 eV, where 0.5 was allowed and predicting no change gives 1.03", "least_change_taken_as_resolved": "0.65 eV"}}, "failed": {"barrier for electrons": "an error in a change of 1.63 eV, against a bar of 0.50 and 1.60 for predicting no change"}}, "known_limit": "Against 12 measured cases on GaN and SiC, ten of this method's conduction edges were within about 0.8 eV, as often high as low. MgO's was about 3 eV too low, and that of an oxide of Al and Ti 1.5 eV too high. So a change in the barrier for electrons between insulators was no better than predicting none.", "caveats": ["By our own rule, a cell is partly crystallised if its cations' strongest Bragg peak is over half a perfect crystal's. Glassy ones have 0.15 to 0.4 of it, and some lie between.", "The hybrid's gaps of these glasses can miss those of real films by about 2 eV either way. Silica's is 9.9 eV against a measured 8.9 (Afanas'ev and Stesmans, 2000), and MgO's barriers on GaN are 2.3 eV for holes and 0.1 for electrons, against a measured 1.2 and 2.8 (Supardan and colleagues, 2019)."], "quench_ps": 13.8, "partly_crystallised": false, "density_g_cm3": 7.621, "optical_permittivity_zz": 5.35, "gap_ev": {"r2scan": 2.886, "hse06": 3.684, "dielectric_dependent_pbe0": 3.947, "dielectric_dependent_pbe0_with_vibrations": 3.934}, "cations": {"La": {"anions_around": 6.667, "median_bond_angstrom": 2.559}, "Ta": {"anions_around": 5.586, "median_bond_angstrom": 1.988}}, "largest_force_left_ev_angstrom": 0.031, "structure_from_learned_potential": {"lattice_angstrom": [[11.369, 0.0, 0.0], [0.0, 11.369, 0.0], [0.0, 0.0, 11.369]], "sites_fractional": [["O", 0.7072, 0.9365, 0.4773], ["Ta", 0.8169, 0.4734, 0.8358], ["N", 0.8736, 0.6421, 0.8992], ["O", 0.8067, 0.4748, 0.0238], ["Ta", 0.8643, 0.6135, 0.5641], ["Ta", 0.0121, 0.727, 0.8469], ["N", 0.4874, 0.8538, 0.4289], ["Ta", 0.7393, 0.6454, 0.0201], ["O", 0.2186, 0.3975, 0.3746], ["N", 0.7113, 0.3293, 0.8165], ["Ta", 0.3424, 0.7756, 0.3556], ["O", 0.9996, 0.8572, 0.9483], ["O", 0.7607, 0.887, 0.818], ["O", 0.5793, 0.2587, 0.5975], ["N", 0.7891, 0.8153, 0.0681], ["Ta", 0.0729, 0.8865, 0.411], ["Ta", 0.7445, 0.9177, 0.639], ["Ta", 0.6211, 0.2761, 0.4318], ["N", 0.5175, 0.9512, 0.9572], ["Ta", 0.3456, 0.4621, 0.2841], ["O", 0.7225, 0.0834, 0.9437], ["O", 0.8481, 0.0445, 0.6477], ["O", 0.5023, 0.3528, 0.9698], ["La", 0.0538, 0.4774, 0.023], ["N", 0.4203, 0.793, 0.7927], ["O", 0.7027, 0.378, 0.2823], ["O", 0.315, 0.7477, 0.5444], ["O", 0.2669, 0.1648, 0.3695], ["N", 0.5763, 0.947, 0.6787], ["O", 0.0115, 0.68, 0.1352], ["O", 0.6522, 0.5543, 0.8909], ["N", 0.5433, 0.1252, 0.3502], ["Ta", 0.5248, 0.6491, 0.8154], ["N", 0.2204, 0.8845, 0.336], ["N", 0.0599, 0.7243, 0.4704], ["N", 0.7726, 0.5156, 0.6715], ["O", 0.4438, 0.3294, 0.3717], ["O", 0.9474, 0.2845, 0.0335], ["O", 0.7019, 0.6093, 0.1805], ["Ta", 0.9522, 0.8309, 0.1096], ["Ta", 0.6903, 0.9176, 0.9601], ["Ta", 0.4179, 0.9139, 0.0969], ["La", 0.9138, 0.1737, 0.8526], ["N", 0.2548, 0.3921, 0.8853], ["O", 0.1322, 0.6397, 0.9163], ["N", 0.2635, 0.4943, 0.1356], ["Ta", 0.4571, 0.0017, 0.8007], ["O", 0.9587, 0.8597, 0.2827], ["Ta", 0.9097, 0.1696, 0.5365], ["Ta", 0.6606, 0.5313, 0.3293], ["N", 0.7718, 0.2146, 0.4596], ["O", 0.5198, 0.1533, 0.8259], ["O", 0.058, 0.0538, 0.7946], ["O", 0.0029, 0.6651, 0.6858], ["O", 0.9739, 0.0075, 0.1234], ["O", 0.9651, 0.5088, 0.496], ["O", 0.1954, 0.1361, 0.6049], ["Ta", 0.1565, 0.7339, 0.612], ["Ta", 0.3986, 0.1877, 0.2739], ["O", 0.6131, 0.7452, 0.9468], ["N", 0.6239, 0.4475, 0.4863], ["O", 0.4014, 0.7782, 0.2032], ["La", 0.0662, 0.5609, 0.3304], ["O", 0.2978, 0.0467, 0.8384], ["O", 0.6991, 0.2637, 0.0756], ["O", 0.4986, 0.5446, 0.2939], ["O", 0.9652, 0.4132, 0.8425], ["Ta", 0.4675, 0.8313, 0.6043], ["O", 0.2694, 0.3615, 0.6131], ["O", 0.2832, 0.6142, 0.3477], ["O", 0.232, 0.5951, 0.6955], ["O", 0.3571, 0.9584, 0.6497], ["O", 0.766, 0.6252, 0.4247], ["O", 0.5676, 0.7, 0.6544], ["Ta", 0.6213, 0.4124, 0.6517], ["N", 0.3892, 0.5922, 0.9159], ["Ta", 0.9071, 0.0513, 0.2705], ["N", 0.2906, 0.8468, 0.0095], ["Ta", 0.3124, 0.4596, 0.7377], ["O", 0.9466, 0.4491, 0.2069], ["O", 0.7549, 0.0025, 0.2674], ["O", 0.3743, 0.0625, 0.1603], ["O", 0.0417, 0.2699, 0.4715], ["N", 0.9831, 0.0414, 0.4246], ["Ta", 0.2839, 0.7434, 0.8861], ["Ta", 0.3607, 0.4415, 0.0026], ["Ta", 0.8394, 0.3343, 0.1457], ["Ta", 0.1987, 0.2597, 0.494], ["O", 0.8224, 0.7768, 0.6102], ["Ta", 0.1879, 0.0033, 0.7178], ["O", 0.3838, 0.3146, 0.1651], ["O", 0.5705, 0.9147, 0.1894], ["N", 0.4824, 0.4861, 0.7185], ["O", 0.1301, 0.9086, 0.5759], ["O", 0.8914, 0.2132, 0.249], ["Ta", 0.6039, 0.9649, 0.3445], ["O", 0.9256, 0.2547, 0.6732], ["Ta", 0.6215, 0.2444, 0.9287], ["N", 0.1642, 0.8208, 0.7709]]}, "structure_after_r2scan": {"lattice_angstrom": [[11.147, -0.232, -0.234], [-0.232, 11.381, 0.214], [-0.234, 0.214, 11.516]], "sites_fractional": [["O", 0.6166, 0.9383, 0.5481], ["Ta", 0.8129, 0.4758, 0.8331], ["N", 0.8858, 0.637, 0.9086], ["O", 0.8046, 0.4667, 0.0248], ["Ta", 0.8768, 0.6187, 0.562], ["Ta", 0.9965, 0.7625, 0.8514], ["N", 0.4618, 0.8516, 0.4197], ["Ta", 0.7437, 0.6442, 0.0139], ["O", 0.2092, 0.3937, 0.3507], ["N", 0.7032, 0.3348, 0.8029], ["Ta", 0.3194, 0.7717, 0.3495], ["O", 0.0373, 0.8609, 0.9799], ["O", 0.853, 0.8623, 0.8054], ["O", 0.566, 0.2668, 0.5899], ["N", 0.7987, 0.8144, 0.0501], ["Ta", 0.0626, 0.8855, 0.4139], ["Ta", 0.7533, 0.8996, 0.6607], ["Ta", 0.6153, 0.2824, 0.4303], ["N", 0.5569, 0.9629, 0.9928], ["Ta", 0.341, 0.4686, 0.2669], ["O", 0.7649, 0.0845, 0.9148], ["O", 0.843, 0.0316, 0.6193], ["O", 0.498, 0.3432, 0.9539], ["La", 0.0433, 0.5024, 0.0313], ["N", 0.4141, 0.7836, 0.773], ["O", 0.6862, 0.3764, 0.2765], ["O", 0.3107, 0.7491, 0.5429], ["O", 0.2562, 0.1632, 0.3572], ["N", 0.6226, 0.9259, 0.7752], ["O", 0.0071, 0.6787, 0.1593], ["O", 0.6538, 0.549, 0.8885], ["N", 0.5334, 0.1341, 0.3525], ["Ta", 0.5299, 0.6447, 0.8044], ["N", 0.1968, 0.8783, 0.3237], ["N", 0.0432, 0.724, 0.4826], ["N", 0.771, 0.5288, 0.6715], ["O", 0.4325, 0.3337, 0.3616], ["O", 0.9531, 0.283, 0.049], ["O", 0.7043, 0.609, 0.1706], ["Ta", 0.9554, 0.8327, 0.1216], ["Ta", 0.7066, 0.9253, 0.9278], ["Ta", 0.4363, 0.9227, 0.1116], ["La", 0.9438, 0.191, 0.8612], ["N", 0.251, 0.3803, 0.8706], ["O", 0.1302, 0.6595, 0.9212], ["N", 0.2661, 0.5002, 0.1138], ["Ta", 0.4527, 0.9628, 0.8388], ["O", 0.936, 0.8558, 0.2942], ["Ta", 0.9104, 0.1724, 0.5361], ["Ta", 0.6642, 0.5303, 0.3202], ["N", 0.7684, 0.227, 0.468], ["O", 0.5181, 0.1299, 0.8331], ["O", 0.06, 0.0565, 0.7692], ["O", 0.9933, 0.6827, 0.6976], ["O", 0.9584, 0.0076, 0.1391], ["O", 0.9804, 0.5037, 0.5321], ["O", 0.2131, 0.1404, 0.5923], ["Ta", 0.151, 0.7374, 0.6217], ["Ta", 0.3887, 0.1918, 0.2663], ["O", 0.6217, 0.7418, 0.9272], ["N", 0.6253, 0.4563, 0.4776], ["O", 0.3783, 0.785, 0.1981], ["La", 0.047, 0.544, 0.3495], ["O", 0.3023, 0.046, 0.8317], ["O", 0.6927, 0.2438, 0.0631], ["O", 0.4969, 0.5528, 0.2824], ["O", 0.9609, 0.4108, 0.8503], ["Ta", 0.4656, 0.8382, 0.5977], ["O", 0.2664, 0.374, 0.5977], ["O", 0.2714, 0.6067, 0.3401], ["O", 0.2201, 0.5966, 0.6993], ["O", 0.397, 0.9718, 0.6545], ["O", 0.8003, 0.6079, 0.4054], ["O", 0.5801, 0.7189, 0.6551], ["Ta", 0.6183, 0.418, 0.6436], ["N", 0.3887, 0.583, 0.8969], ["Ta", 0.8887, 0.0383, 0.2837], ["N", 0.3458, 0.8626, 0.9718], ["Ta", 0.307, 0.4613, 0.7304], ["O", 0.9363, 0.4369, 0.2185], ["O", 0.7523, 0.9726, 0.3587], ["O", 0.3729, 0.0647, 0.1562], ["O", 0.0432, 0.2754, 0.4667], ["N", 0.9907, 0.0483, 0.4193], ["Ta", 0.2862, 0.7371, 0.8819], ["Ta", 0.3577, 0.4306, 0.9906], ["Ta", 0.8325, 0.324, 0.1409], ["Ta", 0.2046, 0.2655, 0.4792], ["O", 0.8123, 0.7815, 0.5755], ["Ta", 0.1949, 0.0116, 0.7079], ["O", 0.3786, 0.3195, 0.1528], ["O", 0.5706, 0.9213, 0.2219], ["N", 0.4822, 0.4927, 0.7063], ["O", 0.1439, 0.9114, 0.569], ["O", 0.8479, 0.1933, 0.2496], ["Ta", 0.5866, 0.9734, 0.375], ["O", 0.932, 0.2493, 0.6711], ["Ta", 0.6152, 0.2381, 0.914], ["N", 0.1666, 0.8282, 0.7708]]}, "run_times": ["r²SCAN and HSE06 on the channel's crystal in our DFT code (4 atoms): 11 s on 16 vCPUs (Intel Xeon).", "melt, quench and vibrations of the glass with PET-MAD, 6 runs (99 atoms): 2,237 to 3,232 s each on 4 vCPUs (AMD EPYC).", "r²SCAN relaxation of the glass in our DFT code, 6 runs (99 atoms): 227 to 2,453 s each on 16 vCPUs (AMD EPYC, Intel Xeon).", "levels of the glass in our DFT code, once with HSE06 and twice with dielectric-dependent PBE0, 6 runs (99 atoms): 303 to 425 s each on 16 vCPUs (Intel Xeon).", "melt and quench of the insulator on the channel with PET-MAD, 10 runs (281 atoms): 1,267 to 1,944 s each on 16 vCPUs (AMD EPYC).", "r²SCAN relaxation of the stack in our DFT code, 10 runs (371 atoms): 346 to 812 s each on 16 vCPUs (AMD EPYC, Intel Xeon)."]}